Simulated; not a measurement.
{"formula": "LiNd2OsO6", "space_group": "P2_1/c", "property": "band gap and magnetic moments under pressure", "method": {"name": "r²SCAN, from cells of slightly less and more volume with the shape and atoms relaxed, at 0 K", "program": "our DFT code", "known_error": "In our tests of r²SCAN on nine mostly stiff crystals without moments, the gap's dE/d ln V was on average 1.0 eV from the measured one and its dE/dP 7 meV per GPa, though a soft crystal's error per GPa can be many times that, and those tests say nothing of a magnet's slopes; none of those tests used our PAW files with 4f in the core."}, "notes": ["With 4f held in the core, the band edges are those of the other electrons, and the real crystal may have a 4f level between them.", "The slopes leave out spin–orbit coupling, which can change them.", "The remaining notes are on the crystal's structure and ground state.", "Nd is calculated as trivalent, with its 4f electrons held in the core, so their moment and levels are left out. Its PAW file is pslibrary's, regenerated with an added f projector that was set by agreement with VASP.", "With spin–orbit coupling a gap in r²SCAN is usually too narrow, so it needn't be nearer the real one than the gap without.", "The ground state's values with spin–orbit coupling are our DFT code's without it, plus the changes that VASP finds in r²SCAN, since our DFT code can't add it with our PAW files that hold 4f electrons in the core.", "The magnetic orders were compared without spin–orbit coupling, which is strong on Os, and can change which is lowest.", "r²SCAN can choose the wrong magnetic order, or give one to a crystal that really has none."], "caution": "The crystal's structure or ground state is in some doubt; see the notes after the results.", "structure": {"cell": {"a": 5.438, "b": 5.763, "c": 9.421, "beta": 124.72}, "sites": [["Li", "2a", 0, 0, 0], ["Nd", "4e", 0.2328, 0.0677, 0.7489], ["Os", "2d", 0.5, 0, 0.5], ["O", "4e", 0.1597, 0.1878, 0.4535], ["O", "4e", 0.2656, 0.7131, 0.4488], ["O", "4e", 0.3502, 0.0285, 0.2559]], "relaxed_in": "r²SCAN", "starting_structure": "a calculated one from the Materials Project"}, "values": {"gap_slope_with_pressure_meV_per_GPa": -17.2, "gap_slope_with_log_volume_eV": 2.09, "least_direct_gap_slope_with_log_volume_eV": 2.09, "log_moment_slope_with_log_volume": 0.13, "hydrostatic_bulk_modulus_GPa": 122}, "ground_state": {"method": "r²SCAN", "program": "our DFT code", "energy_above_hull_meV_per_atom": 0, "band_gap_eV": 1.21, "band_gap_with_spin_orbit_eV": 1.08, "magnetic_order_without_4f_moments": "antiferromagnetic"}, "notes_on_the_results": {"notes": ["With 2% less and more volume (steps of 0.02 in ln V), and the shape and atoms relaxed, in the same magnetic order, the pressure changes by +2.53 and −2.35 GPa, which is a bulk modulus of 122 GPa. Each 1% of volume changes a by 0.28%, b by 0.49% and c by 0.24%, and the angles too.", "The r²SCAN gap changes by −43 meV when squeezed and by +41 meV when stretched, so dE/d ln V is 2.09 eV and dE/dP is −17.2 meV per GPa.", "The gap stays direct, so the least direct gap has nearly the same slope.", "The integral of the spin density's size, which is 0.30 μB per atom, changes by −0.28% when squeezed and by +0.25% when stretched, so d ln m/d ln V is 0.13.", "The remaining notes are on the crystal's structure and ground state.", "The ground state's band edges weren't searched for again with spin–orbit coupling, so its gap with that may be too wide.", "Without a U, the gap in r²SCAN of a compound with moments on an open d shell can be several times too narrow."]}, "run_times": {"this_property": ["Our DFT code, r²SCAN relaxation in a fixed cell, 11 runs (40 atoms, 90 k-points, spin-polarised): from 66 s (1 step) to 3.0 min (5 steps) on 16 vCPUs (AMD EPYC), summing to 23 min.", "Our DFT code, r²SCAN single point with band energies, 3 runs (40 atoms, 90 k-points, bands at 56 k-points, spin-polarised): 75 to 82 s each on 16 vCPUs (AMD EPYC), summing to 3.9 min.", "Together these used 7.1 vCPU-hours."]}}